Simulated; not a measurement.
{"formula": "BaRh4O8", "space_group": "R-3m", "property": "magnetic ground state among collinear orders", "method": {"name": "r²SCAN", "program": "dft", "known_error": "On oxides and halides that come out as metals without a U in our tests, it told rightly whether a magnet has a net moment or is an antiferromagnet in 25 of 44, and gave moments to 32 of 38 that have no magnetic order. Its competing phases and elements may have used any of our builds. Put on one zero, their energies agreed within 0.13 meV per atom in nine of ten, but about one magnetic run in fifty ended in another state."}, "notes": ["The moments are spins alone, and a site's is that within a sphere whose radius is about 0.4 of its atom's shortest bond.", "A label such as Rh2 counts that element's sites, in the structure's order.", "The polarisation is averaged over about 0.1 eV, and is negative since it favours the spin of the negative moments.", "Without a U, r²SCAN can turn an insulating oxide or halide with moments into a metal.", "r²SCAN can give a metal moments that are too large, or that the real one lacks, and can choose the wrong order."], "caution": "Some of these results are doubtful; see the notes after them.", "values": {"magnetic_order": "ferrimagnetic", "kind_of_order_is_decided_in_this_method": false, "net_moment_μB_per_formula_unit": 0.04, "magnetisation_T": 0.002, "site_moments_μB": {"Rh2": [0.17, -0.07]}, "spin_polarisation_at_fermi_level_percent": -4, "list_of_orders": [{"order": "parallel spins on Rh2", "energy_meV_per_magnetic_atom": -3.8}, {"order": "weak moments (0.1 μB on Rh)", "energy_meV_per_magnetic_atom": 0}, {"order": "spins opposed in all of the Rh1–Rh1 pairs at 7.05 Å", "energy_meV_per_magnetic_atom": 0.3}, {"order": "no moments", "energy_meV_per_magnetic_atom": 6.0}]}, "structure": {"cell": {"a": 6.131, "c": 18.284}, "sites": [["Ba", "3a", 0, 0, 0], ["Rh", "3b", 0, 0, 0.5], ["Rh", "9d", 0.5, 0, 0.5], ["O", "6c", 0, 0, 0.2169], ["O", "18h", 0.1658, 0.8342, 0.5542]], "relaxed_in": "r²SCAN", "starting_structure": "a calculated one from the Alexandria database"}, "ground_state": {"method": "r²SCAN", "program": "dft", "energy_above_hull_meV_per_atom": 61}, "notes_on_the_results": {"notes": ["By their coarse meshes of k-points, the list's energies can be several meV off.", "The magnetic order is undecided, since the lowest states are too close to rank with confidence. The values are for one of them. The sites' moments are largely cancelled by an opposed spin that is spread over the other atoms and between them.", "No state is clearly lower than this one, of those found from seven collinear starts. The list's distances and energies, per magnetic atom, are from rougher runs with fewer k-points, on the structure relaxed from parallel spins. The lowest of them is this state. One rougher run, whose opposed spins are slight within the atomic spheres, ended 0.5 meV per magnetic atom above parallel spins, and isn't counted among the other states. The atoms that count as magnetic here are 1/4 of the Rh."]}}